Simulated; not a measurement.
{"formula": "SrHfGe2O7", "space_group": "C2", "property": "large polarons", "method": {"name": "r²SCAN, by Fröhlich's model and Feynman's solution of it, from the band masses, the Born charges and the vibrations at Γ", "program": "dft", "known_error": "In our tests on six simple semiconductors and halides, the electrons' coupling lay within 20% of the value that follows from measurements in five (listed by Devreese, arXiv:cond-mat/0004497) and was half of it in CuCl (whose measured phonon we took from memory), and holes, edges of d or f bands and compounds of Pb, Bi or Po weren't tested."}, "notes": ["Spin–orbit coupling is left out. Where an edge is made of the levels of Hf, other than s levels, it can change that carrier's mass severalfold, and the other values change with the mass.", "Masses are in electron masses, at the polar phonons' energy from each band edge, and α is the Fröhlich coupling. The model leaves out short-range forces, which can trap a carrier whatever its α.", "Here k is in the reciprocal vectors of the cell that is given.", "The remaining notes are on the crystal's structure and ground state.", "The gap in r²SCAN is typically 20 to 30% too narrow, by our tests."], "values": {"electron_frohlich_coupling": 2.32, "electron_polaron_binding_meV": 137, "electron_polaron_mass_m_e": 0.72, "hole_frohlich_coupling": 5.77, "hole_polaron_binding_meV": null, "hole_polaron_mass_m_e": null, "mean_longitudinal_polar_phonon_meV": 57}, "structure": {"cell": {"a": 7.2, "b": 8.835, "c": 4.846, "beta": 100.15}, "sites": [["Sr", "2a", 0, 0, 0], ["Hf", "2a", 0, 0.5949, 0], ["Ge", "4c", 0.2165, 0.2713, 0.4275], ["O", "2b", 0, 0.1935, 0.5], ["O", "4c", 0.1224, 0.7771, 0.2628], ["O", "4c", 0.1758, 0.439, 0.235], ["O", "4c", 0.2169, 0.6284, 0.7846]], "relaxed_in": "r²SCAN", "starting_structure": "a calculated one from the Open Quantum Materials Database"}, "ground_state": {"method": "r²SCAN", "program": "dft", "energy_above_hull_meV_per_atom": 10, "magnetic_order": "none"}, "notes_on_the_results": {"notes": ["ε∞ is 3.37 and ε₀ is 12.1, and 1/ε∞ − 1/ε₀, as a mean over directions, is 0.212. The longitudinal polar modes that screen most lie between 25 and 109 meV. One mean stands for them only roughly.", "Electrons, at Γ: the conductivity mass is 0.45, and α uses ⟨√m⟩² = 0.45. Summed over the polar modes, α is 2.32, and with a mean phonon of 57 meV the length √(ħ/2mω) is 12.2 Å. The polaron is bound by 137 meV, and its mass is 0.72.", "Holes, at Γ: the conductivity mass is 2.8, and α uses ⟨√m⟩² = 3.0. Summed over the polar modes, α is 5.77, and with a mean phonon of 59 meV the length √(ħ/2mω) is 4.6 Å. The polaron is bound by 378 meV, and its mass is 28. With the band's anisotropy, the coupling adds to the polaron's mass, to first order, as α = 8.09 would in a round band. By direction and band, the masses run from about 0.89 to 9.8 or more, so one mass stands for them only roughly. The polaron's binding and mass count as no value, since so strongly coupled a carrier may well trap itself and hop, which a large polaron's model doesn't describe. Another valley at the zone-boundary point k = (0, 0, 0.5), 0.10 eV further from the gap, is left out.", "Each band within 0.12 eV of an edge is calculated out to 0.4 Å⁻¹ from it, and interpolated smoothly between the calculated directions. The conductivity mass is from the carriers' mean squared speed in those bands, by Boltzmann's weights. Their kT is set to two fifths of the phonons' energy, so that a parabolic band's current would be carried at that energy.", "For the coupling and the range of masses, a band is taken as a parabola in each direction, which understates α and the polaron's mass where it flattens further out. Where it doesn't reach the phonons' energy, the parabola is fitted where it comes nearest to that, and is rough. In the coupling, a split-off band counts by its Boltzmann factor at 300 K, or is left out if it's over 0.04 eV away and flat in some direction. A polaron's mass is the conductivity mass times the factor that Feynman's whole solution gives for the ellipsoid that best fits its band."]}, "run_times": {"this_property": ["r²SCAN DFPT Γ-point phonons, permittivity and Born charges with their ground state (11 atoms, 64 k-points, further k-points of its own for the field's response): 31 s on 16 vCPUs (AMD EPYC).", "r²SCAN single point with band energies, 4 runs (11 atoms, 64 k-points): from 12 s (bands at 22 k-points) to 24 s (bands at 105 k-points) on 4 vCPUs (AMD EPYC), summing to 61 s.", "Together these used 12 vCPU-minutes."]}}